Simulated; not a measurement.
{"formula": "Nb6NiIr", "space_group": "Pm-3", "property": "relaxed structure and formation energy", "method": {"name": "r²SCAN", "program": "dft", "known_error": "On alloys and other crystals with few anions or none in our tests, it missed measured formation enthalpies by 0.05 eV per atom and volumes by 1.5% on average. Its competing phases and elements may have used any of our builds. Put on one zero, their energies agreed within 0.13 meV per atom in nine of ten, but about one magnetic run in fifty ended in another state."}, "notes": ["A learned potential took the relaxation's first steps, and DFT finished it. No distortion of lower symmetry was looked for, except any that an order of spins or orbitals brings, so the crystal may be unstable against one.", "The values with spin–orbit coupling rest on a further run, with no atom moved. All the others leave it out.", "The hull is built from a list of measured and predicted phases of these elements, in the same method. Most of those were relaxed by a learned potential and then loosely by DFT, which in a few left the potential's cell as it was.", "In our tests the cohesive energies of 22 transition metals missed by 0.4 eV per atom on average, and a compound carries its elements' errors in proportion.", "The states at the Fermi level are averaged over about 0.1 eV.", "The formation energy is relative to bcc Nb, ferromagnetic fcc Ni and fcc Ir.", "Our list of phases has no other structure of this formula, so none was compared."], "structure": {"cell": {"a": 5.111}, "sites": [["Nb", "6f", 0.2498, 0, 0.5], ["Ni", "1a", 0, 0, 0], ["Ir", "1b", 0.5, 0.5, 0.5]], "relaxed_in": "r²SCAN", "before_relaxation": {"source": "a calculated one, made by putting other elements into a structure from the Materials Project or the Crystallography Open Database and relaxing it with the learned potential PET-OMat", "space_group": "Pm-3", "cell": {"a": 5.139}, "sites": [["Nb", "6f", 0.25, 0, 0.5], ["Ni", "1a", 0, 0, 0], ["Ir", "1b", 0.5, 0.5, 0.5]]}}, "values": {"formation_energy_eV_per_atom": -0.278, "energy_above_hull_meV_per_atom": 30, "cohesive_energy_eV_per_atom": 6.57, "band_gap_eV": 0.0, "states_at_fermi_level_per_eV_per_atom": 0.72, "unenhanced_sommerfeld_coefficient_mJ_per_K2_per_mol_of_atoms": 1.69, "density_g_per_cm3": 10.05, "volume_Å3_per_atom": 16.69, "magnetic_order": "none", "formation_energy_with_spin_orbit_eV_per_atom": -0.283, "band_gap_with_spin_orbit_eV": 0.0, "states_at_fermi_level_with_spin_orbit_per_eV_per_atom": 0.73, "dimensions_of_bonding": 3, "is_polar": false, "nearest_neighbours_Å": {"Nb–Nb": 2.55, "Nb–Ir": 2.86, "Nb–Ni": 2.86}, "neighbours": {"Nb": "10 Nb (1 at 2.55, 1 at 2.56 and 8 at 3.13 Å), 2 Ni at 2.86 Å and 2 Ir at 2.86 Å", "Ni": "12 Nb at 2.86 Å [icosahedron]", "Ir": "12 Nb at 2.86 Å [icosahedron]"}, "lowest_mixture_of_other_formulas": [{"formula": "Nb3Ir", "space_group": "Pm-3n", "share_of_atoms": 0.458, "formation_energy_eV_per_atom": -0.487, "structure_is_from": "the Materials Project"}, {"formula": "Nb2Ni", "space_group": "I4/mcm", "share_of_atoms": 0.375, "formation_energy_eV_per_atom": -0.169, "structure_is_by_analogy": true}, {"formula": "Nb15Ir", "space_group": "Pm-3m", "share_of_atoms": 0.167, "formation_energy_eV_per_atom": -0.126, "structure_is_from": "our own calculations"}], "energy_above_that_mixture_meV_per_atom": 30}, "notes_on_the_results": {"notes": ["No lower state came from starting with parallel or opposed spins. The first, coarse run had moments, which died in the relaxation."]}, "run_times": {"relaxation_and_ground_state": ["The learned potential PET-OMat, first guess at the structure, which DFT may not use (8 atoms): 15 s on 4 vCPUs (AMD EPYC).", "r²SCAN single point, 8 runs: from 5 s (8 atoms, 256 k-points, light settings) to 20 s (16 atoms, 5×5×5 k-mesh, spin-polarised, light settings) on 4 vCPUs (AMD EPYC), summing to 79 s.", "r²SCAN single point, 2 runs (16 atoms, 128 k-points, spin-polarised, light settings): 14 to 16 s each on 16 vCPUs (AMD EPYC).", "r²SCAN relaxation, 2 runs (8 atoms, 250 k-points, spin-polarised, 4 steps): 9 to 10 s each on 16 vCPUs (AMD EPYC).", "r²SCAN single point with band energies (8 atoms, 432 k-points, bands at 100 k-points): 16 s on 4 vCPUs (AMD EPYC).", "r²SCAN single point with density of states (8 atoms, 128 k-points, 1,024-point k-mesh for the density of states): 11 s on 4 vCPUs (AMD EPYC).", "r²SCAN+SOC single point with density of states (8 atoms, 128 k-points, 1,024-point k-mesh for the density of states): 11 s on 16 vCPUs (AMD EPYC).", "Together these used 24 vCPU-minutes."]}}